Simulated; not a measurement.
{"formula": "CuAuZn2", "space_group": "Fm-3m", "property": "Seebeck coefficient against doping and temperature", "of": {"carriers": "electrons"}, "method": {"name": "Boltzmann equation at a constant relaxation time, on r²SCAN's bands with spin–orbit coupling", "program": "The DFT code and BoltzTraP2 26.3.1", "known_error": "In our tests on six undoped semimetals at 300 K, it had the wrong sign in four, and missed the measured coefficients by 9 to 177 μV/K. In later tests with the DFT code on ScAs and WSi₂, whose bands overlap by over 1 eV, it had the right signs, and missed their small coefficients by up to 7 μV/K. Our only test on a doped crystal whose bands overlap by over 0.1 eV in r²SCAN was Cu₃SbSe₄, which is really a semiconductor, and there it missed measured coefficients by up to 340 μV/K."}, "notes": ["Each mass is that of one parabolic band with as many electrons and the same conductivity or Seebeck coefficient. Those are of the electrons alone, and count the undoped crystal's own among them. The Seebeck mass is null where no such band was found.", "While one sign of carrier conducts, the coefficient depends on how the relaxation time changes with energy, and not on its length. The second set of values has scattering in proportion to the density of states, which in doped crystals missed measurements by more, nearly always falling short, and sometimes had the wrong sign. Among undoped semimetals it had the measured sign in CoSi, NbP, NbAs, TaAs and ScAs, but on r²SCAN's bands not in Fe₂VAl.", "Doping only moves the Fermi level in the static crystal's bands, which is crude at 10²¹ per cm³. Phonon drag and polarons are left out, and whether the crystal can be so doped or so heated isn't calculated.", "The remaining notes are on the crystal's structure and ground state.", "A real form can lie above another if it is made at high pressure or temperature. DFT can also misrank two forms, as r²SCAN puts rutile above anatase, and hcp Co above bcc."], "caution": "Some of these results are doubtful; see the notes after them.", "structure": {"cell": {"a": 6.094}, "sites": [["Cu", "4a", 0, 0, 0], ["Au", "4b", 0.5, 0.5, 0.5], ["Zn", "8c", 0.25, 0.25, 0.25]], "relaxed_in": "r²SCAN", "starting_structure": "a measured one from the Crystallography Open Database"}, "values": {"seebeck_coefficient_microvolt_per_K": null}, "ground_state": {"method": "r²SCAN", "program": "dft", "energy_above_hull_meV_per_atom": 15, "magnetic_order": "none"}, "notes_on_the_results": {"notes": ["The interpolation misses further points by about 13 meV, which is more than our check allows. So the figures are only a guide, and aren't counted as this crystal's values.", "The undoped crystal's own electrons and holes change the coefficient by 10 μV/K or more up to 10²¹ per cm³ at 300 K, up to 10²¹ at 600 K and up to 10²¹ at 900 K, and the second set's often at heavier doping and lower temperature too. Those values hang on the overlap, and on giving electrons and holes the same relaxation time. r²SCAN can close a real gap.", "The bands have an overlap of 5.39 eV, against an overlap of 6.12 eV without spin–orbit coupling. A narrow gap or an overlap can change much with the method, and these results with it.", "Within 0.3 eV of their bottom, the conduction bands have minima at a point near k = (1, 0.08, 0) (12 valleys). Here k is in the reciprocal axes of the conventional cell. Valleys with a barrier of under 15 meV between them count as one.", "BoltzTraP2 interpolated the bands from 709 k-points that symmetry leaves distinct, and misses further points in and around the overlap by about 13 meV.", "If the real crystal has a gap, even HSE06 may leave it too narrow or closed, since the structure was relaxed without one, which can move the bonds that set it.", "The undoped values hang on the overlap, and the coefficient above all on the assumption that electrons and holes have the same relaxation time.", "The highest power factor is sought among the dopings of 10¹⁷ to 10²¹ per cm³ that give the coefficient the carriers' own sign, and leave the Fermi level within 0.5 eV of the overlap. At 300, 600 and 900 K it is still rising at one of those limits. At 300, 600 and 900 K its coefficient is under 100 μV/K in size, so the carriers' own conduction of heat would leave a poor thermoelectric.", "The remaining notes are on the crystal's structure and ground state.", "The crystal lies 15 meV per atom above another structure of this formula, one from Alexandria in space group I-4m2."]}, "run_times": {"this_property": ["r²SCAN+SOC single point with band energies (4 atoms, 1,024 k-points, bands at 35 k-points): 14 s on 4 vCPUs (AMD EPYC).", "r²SCAN+SOC single point with band energies, 3 runs (4 atoms, 1,024 k-points): from 13 s (bands at 188 k-points) to 20 s (bands at 257 k-points) on 16 vCPUs (AMD EPYC), summing to 49 s.", "BoltzTraP2, band interpolation and Boltzmann transport (4 atoms, 12 bands, 709 irreducible k-points): 65 s on 4 vCPUs (AMD EPYC).", "BoltzTraP2, band interpolation and search for valleys (4 atoms, 12 bands, 709 irreducible k-points): 38 s on 4 vCPUs (AMD EPYC).", "Together these used 21 vCPU-minutes."]}}